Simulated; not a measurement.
{"formula": "Ni5Al2Ge", "space_group": "I4/mmm", "property": "optical response and colour of a metal", "method": {"name": "r²SCAN", "program": "dft", "known_error": "In our tests on 21 metals, its reflectance near 633 nm missed the measured one by 4 percentage points in the median, but by 19 to 28 in copper, TiN and AuAl₂, and in an earlier test by 38 in VN."}, "notes": ["The spectrum is that of independent particles, without local fields or spin–orbit coupling. The free electrons' damping isn't calculated, but taken as 0.1 eV. The transitions between bands are smeared by 0.1 eV, and their lifetimes, which would smooth peaks and dips, are left out.", "A reflectance is a flat surface's at normal incidence, and the colour is that of its mirror reflection in daylight. They and ε are means over polarisations. The film is free-standing and has that mean ε, and the sunlight is AM1.5G. The sphere is far smaller than the wavelength, and a value for a range is a mean over photon energy.", "The lowest plasmon is taken as the first energy at which ε₁ rises through zero with an ε₂ under 2, or under 5 if that zero is sharp. The strongest peak of energy loss can lie far higher. Over 8 eV ε₁ often grazes zero, so the plasmon can be many eV wide, and another zero could have counted. Its energy hasn't been tested against measurement."], "values": {"unscreened_plasma_energy_of_free_electrons_eV": 4.23, "least_unscreened_plasma_energy_over_polarisations_eV": 4.14, "polarisation_of_plasmon_and_onset": "none, as they are those of the mean ε", "lowest_plasmon_eV": 18.45, "interband_onset_eV": null, "reflectance_percent": {"450 nm": 45, "550 nm": 58, "633 nm": 60, "650 nm": 61}, "permittivity_at_633_nm": {"ε1": -7.3, "ε2": 18}, "interband_ε2": {"0.5 eV": 56, "0.75 eV": 58, "1 eV": 60, "1.25 eV": 35, "1.5 eV": 23, "2 eV": 17, "3 eV": 8.2, "5 eV": 12}, "plasmonic_quality_−ε1/ε2_at_633_nm": 0.41, "colour_CIELAB": {"L*": 80, "a*": -3, "b*": 12, "C*": 12}, "sunlight_absorbed_by_an_opaque_piece_percent": 38, "daylight_through_a_10_nm_film_percent": 29, "width_of_hyperbolic_range_eV": 0.0, "absorption_of_a_small_sphere_in_water_um2_per_um3": {"400 to 700 nm": 22, "700 to 1350 nm": 4.8}, "mean_interband_ε2_from_800_to_2500_nm": 47}, "structure": {"cell": {"a": 3.708, "c": 13.306}, "sites": [["Ni", "2a", 0, 0, 0], ["Ni", "8g", 0, 0.5, 0.1262], ["Al", "4e", 0, 0, 0.2462], ["Ge", "2b", 0, 0, 0.5]], "relaxed_in": "r²SCAN", "starting_structure": "a calculated one from the Alexandria database"}, "ground_state": {"method": "r²SCAN", "program": "dft", "energy_above_hull_meV_per_atom": 61, "magnetic_order": "none"}, "notes_on_the_results": {"notes": ["The free electrons' plasma energy is 4.23 eV (4.3 across c and 4.1 along c). The mean ε₁ first rises through zero at 2.94 eV, but with an ε₂ of 8.3 that is too damped to count as a plasmon. The lowest zero that is sharp, or has little loss, is the plasmon at 18.45 eV.", "Up to 8 eV, the mean ε₂ of the transitions between bands has a local peak of 12 at 5.0 eV. It is already over 1 at 0.3 eV, the lowest energy that is looked at, so no onset is given. A clear window, in which it stays under 1 just above the plasmon, is looked for only where the plasmon lies under 5 eV.", "At 633 nm, by axis, ε is −4.0 + 16i across c and −14 + 21i along c. Depending on the polarisation, it reflects 56% across c and 69% along c, a contrast of 14 points by the unrounded values.", "The absorption of a small sphere of it in water has no strong, clear peak between 0.5 and 5 eV. The sphere's plasmon needs ε₁ near −3.5 and a small ε₂.", "From 4.59 eV to 5.18 eV, ε₁ is negative for one polarisation and positive for another, and that is the widest of several such stretches. But to count as hyperbolic it has to be larger in size than ε₂ in both, and no such range is 0.05 eV wide. Within that stretch it comes nearest at 4.98 eV, where ε is 2.4 + 13i across c and −1.7 + 9.5i along c."]}, "run_times": {"this_property": ["r²SCAN single point with independent-particle optics (8 atoms, 800 k-points, 400-point k-mesh for the optics, 113 bands, k·p interpolation between the k-points): 95 s on 4 vCPUs (AMD EPYC)."]}}